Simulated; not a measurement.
{"formula": "Y6Bi3SbSe2", "space_group": "C2/m", "property": "electric field gradients and quadrupole couplings", "method": {"name": "r²SCAN+rVV10", "program": "dft", "known_error": "In our tests on 74 crystals, 83 quadrupole couplings of various elements lay typically 10% from the measured ones, and within 25% four times in five, though small ones can be far off."}, "notes": ["The gradients are for atoms at rest. Vzz is the tensor's principal value of largest size. A coupling is the size of eQVzz/h, for the isotope's tabulated quadrupole moment Q (Stone, IAEA, INDC(NDS)-0833, 2021, and for Bi arXiv:2503.19488). A site's number counts its element's sites in the structure's order. The gradients are calculated with harder PAW data than usual, which can change the gradients at elements other than Bi by about a tenth.", "Spin–orbit coupling is left out, which can move the gradients at and beside Bi and Sb. In our tests it moved some heavy elements' by next to nothing, and Bi's in Bi₂Se₃ by over half."], "caution": "Some of these results are doubtful; see the notes after them.", "structure": {"cell": {"a": 7.47, "b": 12.929, "c": 7.469, "beta": 109.49}, "sites": [["Y", "4i", 0.2397, 0, 0.7359], ["Y", "8j", 0.2492, 0.3307, 0.74], ["Bi", "2a", 0, 0, 0], ["Bi", "4g", 0, 0.3359, 0], ["Sb", "2d", 0, 0.5, 0.5], ["Se", "4h", 0, 0.1669, 0.5]], "relaxed_in": "r²SCAN+rVV10", "starting_structure": "a calculated one from the Alexandria database"}, "values": {"sites": {"Y1": {"Vzz_1e21_V_per_m2": -3.13, "asymmetry": 0.07}, "Y2": {"Vzz_1e21_V_per_m2": -3.25, "asymmetry": 0.14}, "Bi1": {"Vzz_1e21_V_per_m2": 3.75, "asymmetry": 0.45, "Vzz_axis": "at 43° to its shortest bond (to Y)", "isotope": "209Bi", "quadrupole_coupling_size_MHz": 38.3, "highest_NQR_line_MHz": 6.27}, "Bi2": {"Vzz_1e21_V_per_m2": 3.86, "asymmetry": 0.23, "Vzz_axis": "at 53° to its shortest bond (to Y)", "isotope": "209Bi", "quadrupole_coupling_size_MHz": 39.4, "highest_NQR_line_MHz": 6.53}, "Sb": {"Vzz_1e21_V_per_m2": -3.12, "asymmetry": 0.16, "isotope": "121Sb", "quadrupole_coupling_size_MHz": 41.0, "highest_NQR_line_MHz": 12.2}, "Se": {"Vzz_1e21_V_per_m2": -2.13, "asymmetry": 0.11}}}, "ground_state": {"method": "r²SCAN+rVV10", "program": "dft", "energy_above_hull_meV_per_atom": 15, "magnetic_order": "none"}, "notes_on_the_results": {"notes": ["At Bi2, a coarser mesh of k-points changes the gradient by 8%.", "By Löwdin's projections, Bi1's p orbital along the axis of Vzz holds 1.32 electrons, and the two across it 1.32 each on average; Bi2's p orbital along the axis of Vzz holds 1.32 electrons, and the two across it 1.32 each on average. These counts move charge from anions to cations, so they compare only between sites with like neighbours, and to about 0.03 electron. In our tests an imbalance of under 0.2 electron followed the gradient poorly.", "At Y1, Y2, Sb and Se, a coarser mesh of k-points may change the gradient by up to a quarter, or by 0.04 × 10²¹ V/m² where it is small."]}, "run_times": {"this_property": ["r²SCAN+rVV10 single point with electric field gradients, 2 runs (12 atoms, 800 eV cutoff): 61 s (256 k-points) and 86 s (576 k-points) on 16 vCPUs (AMD EPYC).", "r²SCAN+rVV10 single point (12 atoms, 256 k-points): 23 s on 16 vCPUs (AMD EPYC).", "Together these used 45 vCPU-minutes."]}}